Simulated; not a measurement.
{"formula": "Na3Sr2EuBiAs2", "space_group": "Amm2", "property": "effective masses", "method": {"name": "r²SCAN+rVV10 without spin–orbit coupling or phonons, as the bare bands' conductivity masses, averaged over each edge's carriers at 300 K", "program": "The DFT code and BoltzTraP2 26.3.1", "known_error": "We have no test on magnets or on bands as narrow as its holes', whose masses depend strongly on the functional, and whose real carriers often hop as small polarons."}, "notes": ["A carrier's mass is the harmonic mean over directions.", "The distance to the next band is the least at one k-point, among the states within 0.1 eV of the edge.", "A density-of-states mass is that of one band with both spins which would hold as many carriers.", "The moments are held in their order, which a real crystal may have lost at 300 K. Another order, even of nearly the same energy, can halve or double a heavy mass.", "Values are capped at 50 mₑ. A heavier mass is only rough, and the interpolation's noise can make it far too light.", "r²SCAN+rVV10 puts europium's filled 4f states too high, so the holes here may be theirs where a real crystal's aren't.", "The remaining notes are on the crystal's structure and ground state.", "r²SCAN can make the volume of a compound of divalent Eu 5% too small.", "r²SCAN puts europium's filled 4f states too high, so the real gap may be much wider than r²SCAN's.", "With spin–orbit coupling a gap in r²SCAN+rVV10 is usually too narrow, so it needn't be nearer the real one than the gap without.", "r²SCAN+rVV10 can choose the wrong magnetic order, or give one to a crystal that really has none."], "caution": "Some of these results are doubtful; see the notes after them.", "values": {"electron_mass_mₑ": 0.18, "electron_masses_by_direction_mₑ": {"along a": 0.09, "along c": 0.32, "along b": 0.46}, "electron_density_of_states_mass_mₑ": 0.13, "effective_density_of_conduction_states_at_300_K_per_cm3": 1.1e+18, "conduction_bottom_at": "Γ", "distance_to_the_next_conduction_band_of_its_spin_eV": 0.39, "distance_to_the_conduction_bottom_of_the_other_spin_eV": 0.2, "hole_mass_mₑ": 8.0, "hole_masses_by_direction_mₑ": {"along a": 2.9, "along b": "over 50", "along c": "over 50"}, "hole_density_of_states_mass_mₑ": 5.2, "effective_density_of_valence_states_at_300_K_per_cm3": 2.9e+20, "valence_top_at": "Γ", "distance_to_the_next_valence_band_of_its_spin_eV": 0.0, "distance_to_the_valence_top_of_the_other_spin_eV": 0.78}, "structure": {"cell": {"a": 4.674, "b": 13.65, "c": 7.936}, "sites": [["Na", "2a", 0, 0, 0], ["Na", "4d", 0, 0.1267, 0.381], ["Sr", "4e", 0.5, 0.2157, 0.0364], ["Eu", "2b", 0.5, 0, 0.6822], ["Bi", "2b", 0.5, 0, 0.2572], ["As", "4d", 0, 0.1646, 0.7521]], "relaxed_in": "r²SCAN+rVV10", "starting_structure": "a calculated one from the Open Quantum Materials Database"}, "ground_state": {"method": "r²SCAN+rVV10", "program": "dft", "energy_above_hull_meV_per_atom": 34, "magnetic_order": "ferromagnetic", "kind_of_order_is_decided_in_this_method": false}, "notes_on_the_results": {"notes": ["Spin–orbit coupling, which is left out, takes much of r²SCAN+rVV10's gap, so the real masses may be far from these, and even several times lighter.", "Holes, whose edge lies at Γ: 2.86 mₑ along a, 58 along b and 150 along c, with a harmonic mean of 8.03. Their density-of-states mass, that of one band with both spins which would hold as many carriers as all their valleys do, is 5.16 mₑ. At the edge's own wavevector, the next band of its spin lies 0.05 eV lower. Among the states within 0.1 eV of the edge, that vertical distance falls to zero. The other spin's edge lies about 0.78 eV lower.", "The gap of these bands, 0.12 eV, is well under HSE06's, 0.93, so a light band's mass is probably too light.", "The remaining notes are on the crystal's structure and ground state.", "The magnetic order is undecided, since the lowest states are too close to rank with confidence.", "The gap depends on the order: in r²SCAN+rVV10 and on the same k-points, another state, with opposed spins and no net moment, has a gap that is 0.09 eV wider."]}, "run_times": {"this_property": ["r²SCAN+rVV10 single point with band energies, 6 runs (9 atoms, 256 k-points, spin-polarised): from 26 s (bands at 48 k-points) to 92 s (bands at 320 k-points) on 16 vCPUs, summing to 5.0 min.", "BoltzTraP2, band interpolation and Boltzmann transport (9 atoms, 10 bands, 418 irreducible k-points): 15 s on 4 vCPUs (Intel Xeon).", "Together these used 81 vCPU-minutes."]}}